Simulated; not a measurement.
{"formula": "Ga3PTe3", "space_group": "Cm", "property": "piezoelectric response", "method": {"name": "r²SCAN+rVV10, from the Berry phases and stresses of strained cells, the Born charges and the vibrations at Γ, at 0 K, with the response to a field in r²SCAN", "program": "dft", "known_error": "In our tests of r²SCAN on three crystals like wurtzite, d₃₃ was 2 to 20% from the measured one, and a soft crystal's coefficients, or those whose electrons' and atoms' parts largely cancel, can be much further off."}, "notes": ["The values leave out spin–orbit coupling."], "caution": "Some of these results are doubtful; see the notes after them.", "values": {"largest_longitudinal_e_C_per_m2": null, "largest_longitudinal_d_pC_per_N": null, "largest_shear_d_pC_per_N": null, "size_of_hydrostatic_d_pC_per_N": null, "largest_longitudinal_g_mV_m_per_N": null, "largest_thickness_coupling_k2_percent": null, "largest_shear_thickness_coupling_k2_percent": null, "largest_clamped_film_e31f_C_per_m2": null, "largest_harvesting_figure_GPa": null, "e_C_per_m2": null, "d_pC_per_N": null}, "structure": {"cell": {"a": 13.499, "b": 4.046, "c": 7.1, "beta": 99.13}, "sites": [["Ga", "2a", 0, 0, 0], ["Ga", "2a", 0.2455, 0, 0.7589], ["Ga", "2a", 0.4991, 0, 0.5454], ["P", "2a", 0.0657, 0, 0.7087], ["Te", "2a", 0.3092, 0, 0.4418], ["Te", "2a", 0.5778, 0, 0.2153], ["Te", "2a", 0.8051, 0, 0.9905]], "relaxed_in": "r²SCAN+rVV10", "starting_structure": "a calculated one, made by putting other elements into a structure from the Materials Project or the Crystallography Open Database and relaxing it with the learned potential PET-OMat"}, "ground_state": {"method": "r²SCAN+rVV10", "program": "dft", "energy_above_hull_meV_per_atom": 43, "magnetic_order": "none"}, "notes_on_the_results": {"notes": ["No reliable coefficients were found. A strained cell's Berry phase couldn't be found, as happens where a gap nearly closes.", "Its numbers would have been too unsure to count in any case. In r²SCAN+rVV10 the gap is only 0.05 eV, under our limit of 0.1 eV, below which the response to a field may not be converged.", "The remaining notes are on the crystal's structure and ground state.", "Another structure of this formula, one built by analogy in space group Pmn2_1, lies 9 meV per atom below the crystal.", "In r²SCAN+rVV10, a gap as narrow as this crystal's is often half the real one, or less."]}, "run_times": {"this_property": ["r²SCAN+rVV10 finite-difference Γ-point phonons with their ground state (7 atoms, 225 k-points): 3.2 min on 16 vCPUs (Intel Xeon).", "r²SCAN DFPT permittivity and Born charges with their ground state (7 atoms, 225 k-points, 450-point k-mesh for the density and further k-points of its own for the field's response): 69 s on 16 vCPUs (AMD EPYC).", "r²SCAN+rVV10 single point with Berry-phase polarisation (7 atoms, 847 k-points): 1.7 min on 16 vCPUs (Intel Xeon).", "r²SCAN+rVV10 single point with Berry-phase polarisation, stopped by an error, 2 runs (7 atoms, 847 k-points): 83 to 90 s each on 16 vCPUs (Intel Xeon).", "Together these used 2.4 vCPU-hours."]}}